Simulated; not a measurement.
{"formula": "C6H8N2O", "space_group": "P2_1/c", "property": "band gap", "method": {"name": "HSE06, without phonons or spin–orbit coupling, but for the values that name the coupling", "program": "dft", "known_error": "In our tests on crystals of molecules or rare-gas atoms, HSE06's gap was 2 to 4.6 eV narrower than our G₀W₀'s and 3.8 narrower than one measured band gap, though 0.3 above one edge of absorption."}, "notes": ["Coordinates of k are in the reciprocal axes of the conventional cell."], "values": {"band_gap_eV": 4.27, "gap_type": "direct", "valence_top_at": "Γ", "conduction_bottom_at": "Γ", "least_direct_gap_eV": 4.27, "band_gap_with_spin_orbit_eV": 4.27}, "structure": {"cell": {"a": 6.864, "b": 4.641, "c": 18.682, "beta": 93.49}, "sites": [["C", "4e", 0.0202, 0.1852, 0.3934], ["C", "4e", 0.0414, 0.1616, 0.8295], ["C", "4e", 0.2068, 0.2075, 0.7929], ["C", "4e", 0.3159, 0.5425, 0.8833], ["C", "4e", 0.3479, 0.0967, 0.3195], ["C", "4e", 0.4579, 0.7425, 0.4173], ["H", "4e", 0.0711, 0.512, 0.6895], ["H", "4e", 0.1364, 0.656, 0.017], ["H", "4e", 0.2257, 0.6055, 0.5823], ["H", "4e", 0.2265, 0.092, 0.7434], ["H", "4e", 0.2885, 0.0983, 0.6024], ["H", "4e", 0.3905, 0.5288, 0.4141], ["H", "4e", 0.4785, 0.0547, 0.2916], ["H", "4e", 0.4819, 0.7061, 0.9746], ["O", "4e", 0.3635, 0.2258, 0.1162], ["N", "4e", 0.148, 0.711, 0.0704], ["N", "4e", 0.1559, 0.4995, 0.9198]], "relaxed_in": "r²SCAN+rVV10", "starting_structure": "a measured one from the Crystallography Open Database"}, "ground_state": {"method": "r²SCAN+rVV10", "program": "dft", "energy_above_hull_meV_per_atom": 162, "band_gap_eV": 3.44, "magnetic_order": "none"}, "notes_on_the_results": {"notes": ["The conduction bands are as low at a point near k = (0.11, 0, −0.1), to within 0.01 eV.", "Spin–orbit coupling doesn't change the gap in r²SCAN on this structure, and so is taken not to change HSE06's.", "The remaining notes are on the crystal's structure and ground state.", "Its volume ends 7% smaller than in the measured structure from which it began. The calculation leaves out thermal and zero-point expansion."]}, "run_times": {"this_property": ["HSE06 single point with band energies (68 atoms, 12 k-points, bands at 8 k-points): 44 s on 16 vCPUs (Intel Xeon).", "r²SCAN single point, 2 runs (68 atoms): 10 s (16 k-points) and 10 s (70 k-points) on 16 vCPUs.", "r²SCAN single point with band energies, 3 runs (68 atoms, 16 k-points): from 5 s (bands at 10 k-points) to 17 s (bands at 45 k-points) on 16 vCPUs, summing to 37 s.", "r²SCAN+SOC single point with band energies (68 atoms, 16 k-points, with a search for the band edges over many further k-points): 28 s on 16 vCPUs (Intel Xeon).", "Together these used 34 vCPU-minutes.", "Of these, the runs added for a study of the band edges with spin–orbit coupling (methods run: r²SCAN, r²SCAN+SOC) used 23 vCPU-minutes.", "A calculation may also rest on runs that weren't added for it."]}}